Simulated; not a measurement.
{"formula": "CaY6S8", "space_group": "Fm-3m", "property": "relaxed structure and formation energy", "method": {"name": "r²SCAN", "program": "dft", "known_error": "On compounds other than oxides and halides in our tests, it missed measured formation enthalpies by 0.06 eV per atom and volumes by 1.6% on average. Its competing phases and elements may have used one too. Put on one zero, their energies agreed within 0.13 meV per atom in nine of ten, but about one magnetic run in fifty ended in another state."}, "notes": ["A learned potential took the relaxation's first steps, and DFT finished it. No distortion of lower symmetry was looked for, except any that an order of spins or orbitals brings, so the crystal may be unstable against one.", "The hull is built from a list of measured and predicted phases of these elements, in the same method. Most of those were relaxed by a learned potential and then loosely by DFT, which in a few left the potential's cell as it was.", "In our tests the cohesive energies of 22 transition metals missed by 0.4 eV per atom on average, and a compound carries its elements' errors in proportion.", "The states at the Fermi level are averaged over about 0.1 eV.", "A label such as S1 counts that element's sites, in the structure's order.", "The formation energy is relative to fcc Ca, hcp Y (ferromagnetic in r²SCAN, unlike the real metal; the moments lower that metal by about 40 meV per Y atom) and orthorhombic S₈.", "Our list of phases has no other structure of this formula, so none was compared."], "values": {"formation_energy_eV_per_atom": -2.358, "energy_above_hull_meV_per_atom": 11, "cohesive_energy_eV_per_atom": 5.72, "band_gap_eV": 0.0, "states_at_fermi_level_per_eV_per_atom": 0.27, "unenhanced_sommerfeld_coefficient_mJ_per_K2_per_mol_of_atoms": 0.63, "density_g_per_cm3": 4.09, "volume_Å3_per_atom": 22.48, "magnetic_order": "none", "dimensions_of_bonding": 3, "is_polar": false, "nearest_neighbours_Å": {"Y–S": 2.76, "Ca–S": 2.77}, "neighbours": {"Ca": "6 S at 2.77 Å [CaS₆ octahedron]", "Y": "6 S at 2.76 Å [YS₆ octahedron]", "S1": "6 Y at 2.76 Å", "S2": "4 Y at 2.76 Å and 1 Ca at 2.77 Å"}, "shortest_distances_of_other_pairs_Å": {"Ca–Y": 3.91, "Y–Y": 3.91}, "lowest_mixture_of_other_formulas": [{"formula": "Y7S8", "space_group": "Fm-3m", "share_of_atoms": 0.5, "formation_energy_eV_per_atom": -2.345, "structure_is_by_analogy": true}, {"formula": "Y5S6", "space_group": "C2/m", "share_of_atoms": 0.367, "formation_energy_eV_per_atom": -2.368, "structure_is_from": "Alexandria"}, {"formula": "CaS", "space_group": "Fm-3m", "share_of_atoms": 0.133, "formation_energy_eV_per_atom": -2.461, "structure_is_from": "the Materials Project"}], "energy_above_that_mixture_meV_per_atom": 11}, "structure": {"cell": {"a": 11.048}, "sites": [["Ca", "4a", 0, 0, 0], ["Y", "24d", 0, 0.25, 0.25], ["S", "8c", 0.25, 0.25, 0.25], ["S", "24e", 0.2509, 0, 0]], "relaxed_in": "r²SCAN", "before_relaxation": {"source": "a calculated one from the Alexandria database", "space_group": "Fm-3m", "cell": {"a": 11.077}, "sites": [["Ca", "4a", 0, 0, 0], ["Y", "24d", 0, 0.25, 0.25], ["S", "8c", 0.25, 0.25, 0.25], ["S", "24e", 0.2514, 0, 0]]}}, "notes_on_the_results": {"notes": ["Through its 6 S, Ca shares edges with 12 Y. Through its 6 S, Y shares edges with 2 Ca and 8 Y, and corners with 6 Y (Y–S–Y 180°).", "The relaxed crystal is itself among the listed phases, one from Alexandria.", "No lower state came from starting with parallel spins."]}, "run_times": {"relaxation_and_ground_state": ["The learned potential PET-MAD, first guess at the structure, which DFT may not use (15 atoms): 16 s on 4 vCPUs (Intel Xeon).", "r²SCAN single point, 5 runs (15 atoms): from 10 s (3×3×3 k-mesh, spin-polarised) to 16 s (7×7×7 k-mesh) on 4 vCPUs (AMD EPYC), summing to 65 s.", "r²SCAN relaxation (15 atoms, 5×5×5 k-mesh, 5 steps): 8 s on 16 vCPUs (AMD EPYC).", "r²SCAN single point with band energies (15 atoms, 5×5×5 k-mesh, bands at 47 k-points): 10 s on 16 vCPUs (AMD EPYC).", "Together these used 10 vCPU-minutes."]}}